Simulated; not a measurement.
{"formula": "Mn5NiPd6", "space_group": "Immm", "property": "plasma frequency and Fermi velocity", "method": {"name": "r²SCAN", "program": "The DFT code and BoltzTraP2 26.3.1", "known_error": "In our tests on 28 metals, its plasma frequencies missed the measured ones by 13% in the median and were mostly too high, most of all in the magnets Fe and FeSn, at 1.7 and 2.6 times the measured."}, "notes": ["BoltzTraP2 interpolated the bands from 728 irreducible k-points. The sums over the Fermi surface are at 300 K, without spin–orbit coupling. The plasma frequency is Drude's, unscreened. All electrons are taken to have one mean free path λ, which isn't calculated. Correlations that make electrons heavier are left out.", "These are the figures of the magnetic order that is given, and can change much with that order.", "The remaining notes are on the crystal's structure and ground state.", "r²SCAN can give a metal moments that are too large, or that the real one lacks, and can choose the wrong order.", "r²SCAN's large moments on Mn made several metals' volumes over 5% too large in our tests."], "values": {"plasma_frequency_eV": 3.29, "rms_fermi_velocity_1e5_m_per_s": 4.04, "resistivity_times_mean_free_path_1e-16_ohm_m2": 20.3, "lowest_plasma_frequency_eV": 2.91, "highest_plasma_frequency_eV": 3.53, "resistivity_times_mean_free_path_along_best_axis_1e-16_ohm_m2": 16.0, "resistivity_times_mean_free_path_along_worst_axis_1e-16_ohm_m2": 31.0}, "structure": {"cell": {"a": 3.975, "b": 7.269, "c": 11.972}, "sites": [["Mn", "2a", 0, 0, 0], ["Mn", "4i", 0, 0, 0.3394], ["Mn", "4j", 0.5, 0, 0.1675], ["Ni", "2d", 0.5, 0, 0.5], ["Pd", "4h", 0, 0.2505, 0.5], ["Pd", "8l", 0, 0.2498, 0.1663]], "relaxed_in": "r²SCAN", "starting_structure": "a calculated one from the Alexandria database"}, "ground_state": {"method": "r²SCAN", "program": "dft", "energy_above_hull_meV_per_atom": 31, "magnetic_order": "antiferromagnetic"}, "notes_on_the_results": {"notes": ["The plasma frequency is 3.53 eV along a, 3.41 along b and 2.91 along c, with a root mean square of 3.29. On their own k-mesh, these sums have 0.37 states per eV and atom at the Fermi level.", "The resistivity times λ is 16.0 × 10⁻¹⁶ Ω m² along a, 18.8 along b and 31.0 along c, with a harmonic mean of 20.3."]}, "run_times": {"this_property": ["r²SCAN single point with band energies, 14 runs (24 atoms, 270 k-points, spin-polarised): from 98 s (bands at 148 k-points) to 3.7 min (bands at 182 k-points) on 16 vCPUs (Intel Xeon), summing to 37 min.", "BoltzTraP2, band interpolation and Boltzmann transport, 4 runs (24 atoms, 22 bands): from 6 s (48 irreducible k-points) to 16 s (728 irreducible k-points) on 4 vCPUs (AMD EPYC), summing to 40 s.", "Together these used 9.8 vCPU-hours."]}}